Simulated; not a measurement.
{"formula": "Sc2GeN", "space_group": "R-3m", "property": "relaxed structure and formation energy", "method": {"name": "r²SCAN", "program": "dft", "known_error": "On compounds other than oxides and halides in our tests, it missed measured formation enthalpies by 0.06 eV per atom and volumes by 1.6% on average. Its competing phases and elements may have used any of our builds. Put on one zero, their energies agreed within 0.13 meV per atom in nine of ten, but about one magnetic run in fifty ended in another state."}, "notes": ["A learned potential took the relaxation's first steps, and DFT finished it. No distortion of lower symmetry was looked for, except any that an order of spins or orbitals brings, so the crystal may be unstable against one.", "The hull is built from a list of measured and predicted phases of these elements, in the same method. Most of those were relaxed by a learned potential and then loosely by DFT, which in a few left the potential's cell as it was.", "In our tests the cohesive energies of 22 transition metals missed by 0.4 eV per atom on average, and a compound carries its elements' errors in proportion.", "The states at the Fermi level are averaged over about 0.1 eV.", "The formation energy is relative to hcp Sc (ferromagnetic in r²SCAN, unlike the real metal; the moments lower that metal by about 40 meV per Sc atom), diamond Ge and N₂ molecules.", "Our list of phases has no other structure of this formula, so none was compared."], "values": {"formation_energy_eV_per_atom": -1.422, "energy_above_hull_meV_per_atom": 115, "cohesive_energy_eV_per_atom": 5.6, "band_gap_eV": 0.0, "states_at_fermi_level_per_eV_per_atom": 0.26, "unenhanced_sommerfeld_coefficient_mJ_per_K2_per_mol_of_atoms": 0.61, "density_g_per_cm3": 4.78, "volume_Å3_per_atom": 15.32, "magnetic_order": "none", "dimensions_of_bonding": 3, "is_polar": false, "nearest_neighbours_Å": {"Sc–N": 2.23, "Sc–Ge": 2.85}, "neighbours": {"Sc": "3 N at 2.23 Å, 3 Ge at 2.85 Å and 9 Sc (3 at 3.07 and 6 at 3.24 Å)", "Ge": "6 Sc at 2.85 Å", "N": "6 Sc at 2.23 Å [NSc₆ octahedron, angles 87 to 93°]"}, "shortest_distances_of_other_pairs_Å": {"Ge–Ge": 3.24}, "lowest_mixture_of_other_formulas": [{"formula": "ScGe", "space_group": "Cmcm", "share_of_atoms": 0.5, "formation_energy_eV_per_atom": -0.895, "structure_is_from": "the Materials Project"}, {"formula": "ScN", "space_group": "Fm-3m", "share_of_atoms": 0.5, "formation_energy_eV_per_atom": -2.18, "structure_is_from": "the Materials Project"}], "energy_above_that_mixture_meV_per_atom": 115}, "structure": {"cell": {"a": 3.245, "c": 20.168}, "sites": [["Sc", "6c", 0, 0, 0.2271], ["Ge", "3a", 0, 0, 0], ["N", "3b", 0, 0, 0.5]], "relaxed_in": "r²SCAN", "before_relaxation": {"source": "a guess, made by putting other elements into a known structure and scaling its cell", "space_group": "R-3m", "cell": {"a": 3.335, "c": 20.311}, "sites": [["Sc", "6c", 0, 0, 0.2323], ["Ge", "3a", 0, 0, 0], ["N", "3b", 0, 0, 0.5]]}}, "notes_on_the_results": {"notes": ["Through its 3 N, Sc shares edges with 3 Sc, and corners with 9 Sc (Sc–N–Sc 93 to 180°). That count leaves out Ge.", "No lower state came from starting with parallel spins."]}, "run_times": {"relaxation_and_ground_state": ["The learned potential PET-MAD, first guess at the structure, which DFT may not use (4 atoms): 9 s on 4 vCPUs (AMD EPYC).", "r²SCAN single point, 4 runs (4 atoms): from 4 s (196 k-points, spin-polarised) to 6 s (578 k-points, spin-polarised, light settings) on 4 vCPUs, summing to 20 s.", "r²SCAN relaxation (4 atoms, 722 k-points, 5 steps): 7 s on 4 vCPUs (AMD EPYC).", "r²SCAN relaxation (4 atoms, 3,200 k-points, 4 steps): 9 s on 16 vCPUs (AMD EPYC).", "r²SCAN single point with band energies (4 atoms, 722 k-points, bands at 319 k-points): 9 s on 4 vCPUs (AMD EPYC).", "Together these used 5.4 vCPU-minutes."]}}